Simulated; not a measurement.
{"property": "core-level binding energies and their shifts (XPS)", "surface": "amorphous SiO₂ with 4.1 OH per nm²", "species": "AlMe2(OiPr) (isopropoxodimethylaluminium), adsorbed whole. Its Al is bonded to 1 O of the surface; its O is bonded to 1 Si of the surface.", "structure_from": "r²SCAN+rVV10 in our DFT code relaxed it, after a search with a learned potential. It's the lowest structure found in which the adsorbate stays whole, but the search also met a lower product of a reaction. In that functional it lies at -1.89 eV from the clean slab and the free adsorbate.", "series": ["Core levels after adsorption of compounds of Al on amorphous SiO₂ with 4.1 OH per nm², changing the ligands", "Core levels after adsorption of AlMe2(OiPr) on hydroxylated amorphous oxides, changing the oxide", "Core levels after adsorption of AlMe2(OiPr) on hydroxylated SiO₂, changing its form and face", "Core levels after adsorption of AlMe2(OiPr) on the metals, nitrides and oxides that meet in selective deposition, changing the surface", "Core levels after adsorption of AlMe2(OiPr) on amorphous SiO₂, changing how the surface is ended"], "slab": "The slab was cut from a glass that the learned potential PET-MAD-S 1.6 quenched from the melt, and that r²SCAN+rVV10 relaxed to zero stress. Its lower part is held, and the cut bonds there are capped with H or OH. That potential chose which silanols to condense, and annealed the top, and r²SCAN+rVV10 then chose among several forms. Here its cell has 61 O, 29 Si, 25 H, Al and 5 C in all, on 1.45 nm², which makes 0.69 of the added species per nm². This is one patch of 1.5 nm² of one glass, whose sites differ from each other and from other patches'. It has strained small rings, and hollows about 5 Å deep. The clean face is metastable, as a rearranged form of a slab of 101 atoms lies about 1.6 eV lower in r²SCAN+rVV10.", "definition": "A binding energy is the energy that takes one electron out of that atom's core shell, with the other electrons relaxed and the nuclei held, as in the main line of an X-ray photoelectron spectrum (XPS). It counts from the clean face's vacuum level, with the substrate's own lines held where they are on the clean face, as spectra are aligned in practice. A measured spectrum counts from the sample's Fermi level, and so lies several eV lower, so it's the distances between the lines here, the substrate's included, that compare with one. A shift is this line less the other, so that a positive one is a higher binding energy. Its initial-state part is the change in the depth of the shell's Kohn–Sham level without a hole, and its final-state part is the rest, which is negative where the hole is better screened. Satellites, multiplets and vibrations are left out.", "method": "Plane-wave PAW DFT in VASP 6.6.1, in r²SCAN, HSE06 and PBEsol, all on that one structure, with a cutoff of 450 eV, real-space projectors, Gaussian smearing of 0.05 eV, the Γ point, and the Coulomb kernel cut off across the vacuum. The PAW files are O, Si_GW, H, Al_GW and C. Each energy is the difference of two self-consistent total energies, with and without the hole (ΔSCF). The hole is spherical and has no spin, and the rest of the core is frozen. The runs have no spin. The electron leaves the slab. Our own classical correction turns the thin slab, with a hole in every cell, into a thick solid with one hole. It treats the hole as a charge in a layered dielectric (after Komsa and Pasquarello, Phys. Rev. Lett. 110, 095505, 2013), whose permittivity is the slab's own answer to a field in r²SCAN. With a hole the bands' fillings are held, with few or no empty bands, so VASP's warnings of too few bands and of their order are expected. The energy is minimised until a step gains under 3 meV, or for at most 16 steps (twice, if those still gain over 30), in PBEsol from the ground state's orbitals, and then in each other functional from the last one's. That aims at the state which grows out of the ground state, though where the hole pulls an empty level down, electrons can drift into it. Charges are Bader's, from critic2, and count the hole's own. They're only a rough guide to a shift, since a hole makes its atom's basin swell, and the border between two atoms of one element moves easily. So a species' gain of Bader electrons overstates what the hole draws from the slab, most of all where its atom is bonded to the surface. A bond here is a distance within about 0.4 Å of the sum of two covalent radii.", "scale": "The calculation gives only differences, so each functional is made to match one measured line of each element, which no shift depends on: Al 2p3/2 at 72.7 eV from the Fermi level in aluminium (as given by Preobrajenski et al., 2021), with HSE06 made to match r²SCAN on AlCl3 gas instead; O 1s at 539.9 eV in H2O gas (as given by Ozaki et al., 2016); C 1s at 290.84 eV in CH4 gas (as given by Wang and Chong, 2025); Si 2p3/2 at 107.1 eV in SiH4 gas (our estimate from the 107.3 eV that Ozaki et al., 2016 give for Si 2p, which we take for the doublet's centre). ", "known_errors": "Our lab check was on OH, water and small molecules on oxides, half of them on TiO₂. r²SCAN missed 14 measured shifts between two lines of one element in one sample by 0.30 eV on average, or 11% of their mean size (HSE06 by 0.31 eV and PBEsol by 0.29 eV), and by 1.1 at most, and had the right sign in 14 of the 14 of 0.2 eV or more. It missed 4 distances between lines of unlike elements by 0.34 eV on average, or 0.16% (HSE06 by 0.26 eV and PBEsol by 0.53 eV), and by 0.5 at most. That met our own marks. It had no case like this one, with such a species on this sort of substrate, so these values' errors may be larger. The scale of Al is set in a metallic crystal, and carries over to other materials less well. On such scales r²SCAN's binding energies of gases were off from measurements by -0.1 to +0.1 eV for Sn, -1.2 to -0.3 eV for Ti, -1.1 to -0.3 eV for Cr, +0.3 to +0.4 eV for Fe and +0.2 to +0.9 eV for Co (at most 0.3%), and no other element was tested. A distance between such a line and another element's has that error too, and shifts between like compounds should be surer. On the molecules by which we chose the PAW files, r²SCAN's shifts differed on average from those of all-electron PySCF, whose whole core relaxes, by 0.15 eV for Al (6%; 6 molecules; 0.09 eV in the final-state part alone), 0.03 eV for O (2%; 8 molecules; 0.05 eV in the final-state part alone), 0.05 eV for C (1%; 10 molecules; 0.03 eV in the final-state part alone) and 0.18 eV for Si (7%; 6 molecules; 0.11 eV in the final-state part alone). In tests on a few insulators and semiconductors, a line moved by 0.03 eV on average and 0.16 at most with the holes twice as far apart, at the same coverage (21 holes, in PBEsol); by 0.03 eV on average and 0.10 at most with a thicker slab (9 holes, in PBEsol); by 0.01 eV on average and 0.08 at most with a finer k-mesh (15 holes, in PBEsol); by 0.03 eV on average and 0.13 at most with a cutoff of 600 eV and exact projectors (9 holes, in r²SCAN). Between our thin slabs of one compound, the distance of the substrate's own lines from each other varies by up to about 0.4 eV (0.7 in SrTiO₃). No shift of a surface species from a free molecule was checked against measurements, and such a one also has the error of the face's vacuum level. The lines are for this coverage, and include the field of the species in the other cells. In three PBEsol tests outside metals, a quarter of the coverage moved a line by 0.14 to 0.37 eV, or 14 to 27% of the species' change to the vacuum level. A line also depends on its structure: bonds 0.02 Å shorter moved one molecule's Hf 4f by 0.22 eV.", "substrate": {"about": "Its own lines are of a hole on one atom near the clean slab's middle, which is only 5 Å under its outermost atoms, moved by their initial-state shifts to the mean of that element's atoms there.", "binding_energy_eV": {"Si 2p3/2": {"r²SCAN": 108.86, "HSE06": 108.91, "PBEsol": 108.59}, "O 1s": {"r²SCAN": 538.2, "HSE06": 538.17, "PBEsol": 538.16}}, "standard_deviation_of_those_atoms'_levels_in_r²SCAN_eV": {"Si": 0.18, "O": 0.16}, "electronic_permittivity_in_the_slab's_middle_in_r²SCAN": 2.3, "change_of_the_vacuum_level_from_the_clean_face's_in_r²SCAN_eV": -0.7}, "lines": [{"line": "Al 2p3/2", "atom": "Al1", "which_is": "Al in AlMe2(OiPr), bonded to O and 2 C, and to O of the surface", "atoms_like_it_with_itself": 1, "bond_lengths_ang": {"O": [1.89], "C": [1.95, 1.95], "surface O": [1.82]}, "height_over_the_clean_face's_outermost_heavy_atom_ang": 0.7, "binding_energy_eV": {"r²SCAN": 79.18, "HSE06": 79.14, "PBEsol": 79.04}, "shifts": [{"from": "free AlMe2(OiPr)'s Al bonded to O and 2 C", "eV": {"r²SCAN": -0.26, "HSE06": -0.29, "PBEsol": -0.33}, "initial-state_part_in_r²SCAN_eV": 0.5, "final-state_part_in_r²SCAN_eV": -0.76}], "in_r²SCAN": {"bader_charge_without_and_with_the_hole_e": [2.35, 2.55], "species'_gain_of_bader_electrons_with_the_hole": 0.16, "correction_for_the_hole's_images_already_included_eV": 2.44}}, {"line": "O 1s", "atom": "O2", "which_is": "O in AlMe2(OiPr), bonded to C and Al, and to Si of the surface", "atoms_like_it_with_itself": 1, "bond_lengths_ang": {"C": [1.48], "Al": [1.89], "surface Si": [1.73]}, "height_over_the_clean_face's_outermost_heavy_atom_ang": 0.3, "binding_energy_eV": {"r²SCAN": 538.7, "HSE06": 538.7, "PBEsol": 538.73}, "shifts": [{"from": "the substrate's own line", "eV": {"r²SCAN": 0.49, "HSE06": 0.53, "PBEsol": 0.57}, "initial-state_part_in_r²SCAN_eV": 0.77, "final-state_part_in_r²SCAN_eV": -0.28}, {"from": "free AlMe2(OiPr)'s O bonded to C and Al", "eV": {"r²SCAN": 1.9, "HSE06": 1.96, "PBEsol": 1.81}, "initial-state_part_in_r²SCAN_eV": 2.62, "final-state_part_in_r²SCAN_eV": -0.72}], "in_r²SCAN": {"bader_charge_without_and_with_the_hole_e": [-1.44, -0.84], "species'_gain_of_bader_electrons_with_the_hole": 0.14, "correction_for_the_hole's_images_already_included_eV": 2.39}}, {"line": "C 1s", "atom": "C3", "which_is": "C in AlMe2(OiPr), bonded to 3 H and Al", "atoms_like_it_with_itself": 2, "bond_lengths_ang": {"H": [1.09, 1.09, 1.1], "Al": [1.95]}, "height_over_the_clean_face's_outermost_heavy_atom_ang": 0.9, "binding_energy_eV": {"r²SCAN": 288.9, "HSE06": 288.94, "PBEsol": 288.95}, "shifts": [{"from": "free AlMe2(OiPr)'s C bonded to 3 H and Al", "eV": {"r²SCAN": -0.67, "HSE06": -0.68, "PBEsol": -0.73}, "initial-state_part_in_r²SCAN_eV": 0.09, "final-state_part_in_r²SCAN_eV": -0.76}], "in_r²SCAN": {"bader_charge_without_and_with_the_hole_e": [-0.74, -1.38], "species'_gain_of_bader_electrons_with_the_hole": 0.08, "range_of_the_like_atoms'_initial-state_shifts_from_this_one_eV": [0.0, 0.16], "correction_for_the_hole's_images_already_included_eV": 2.44}}, {"line": "C 1s", "atom": "C4", "which_is": "C in AlMe2(OiPr), bonded to H, O and 2 C", "atoms_like_it_with_itself": 1, "bond_lengths_ang": {"H": [1.1], "O": [1.48], "C": [1.51, 1.51]}, "height_over_the_clean_face's_outermost_heavy_atom_ang": 1.2, "binding_energy_eV": {"r²SCAN": 292.74, "HSE06": 292.84, "PBEsol": 292.7}, "shifts": [{"from": "free AlMe2(OiPr)'s C bonded to H, O and 2 C", "eV": {"r²SCAN": 0.84, "HSE06": 0.9, "PBEsol": 0.76}, "initial-state_part_in_r²SCAN_eV": 1.53, "final-state_part_in_r²SCAN_eV": -0.69}], "in_r²SCAN": {"bader_charge_without_and_with_the_hole_e": [0.5, -0.57], "species'_gain_of_bader_electrons_with_the_hole": 0.11, "correction_for_the_hole's_images_already_included_eV": 2.46}}, {"line": "C 1s", "atom": "C5", "which_is": "C in AlMe2(OiPr), bonded to 3 H and C", "atoms_like_it_with_itself": 2, "bond_lengths_ang": {"H": [1.09, 1.09, 1.09], "C": [1.51]}, "height_over_the_clean_face's_outermost_heavy_atom_ang": 1.0, "binding_energy_eV": {"r²SCAN": 290.56, "HSE06": 290.59, "PBEsol": 290.51}, "shifts": [{"from": "free AlMe2(OiPr)'s C bonded to 3 H and C", "eV": {"r²SCAN": 0.27, "HSE06": 0.29, "PBEsol": 0.19}, "initial-state_part_in_r²SCAN_eV": 0.94, "final-state_part_in_r²SCAN_eV": -0.67}], "in_r²SCAN": {"bader_charge_without_and_with_the_hole_e": [0.02, -1.09], "species'_gain_of_bader_electrons_with_the_hole": 0.07, "range_of_the_like_atoms'_initial-state_shifts_from_this_one_eV": [0.0, 0.07], "correction_for_the_hole's_images_already_included_eV": 2.45}}, {"line": "Si 2p3/2", "atom": "Si6", "which_is": "surface Si bonded to 4 O, and to O of the species", "atoms_like_it_with_itself": 1, "bond_lengths_ang": {"O": [1.64, 1.66, 1.68, 1.97], "species O": [1.73]}, "height_over_the_clean_face's_outermost_heavy_atom_ang": -1.5, "binding_energy_eV": {"r²SCAN": 109.3, "HSE06": 109.36, "PBEsol": 109.0}, "shifts": [{"from": "the substrate's own line", "eV": {"r²SCAN": 0.44, "HSE06": 0.45, "PBEsol": 0.42}, "initial-state_part_in_r²SCAN_eV": 0.59, "final-state_part_in_r²SCAN_eV": -0.15}], "in_r²SCAN": {"bader_charge_without_and_with_the_hole_e": [3.24, 3.41], "correction_for_the_hole's_images_already_included_eV": 2.26}}, {"line": "O 1s", "atom": "O7", "which_is": "surface O bonded to 2 Si, and to Al of the species", "atoms_like_it_with_itself": 1, "bond_lengths_ang": {"Si": [1.64, 1.97], "species Al": [1.82]}, "height_over_the_clean_face's_outermost_heavy_atom_ang": -1.0, "binding_energy_eV": {"r²SCAN": 537.7, "HSE06": 537.68, "PBEsol": 537.71}, "shifts": [{"from": "the substrate's own line", "eV": {"r²SCAN": -0.5, "HSE06": -0.49, "PBEsol": -0.45}, "initial-state_part_in_r²SCAN_eV": -0.25, "final-state_part_in_r²SCAN_eV": -0.25}], "in_r²SCAN": {"bader_charge_without_and_with_the_hole_e": [-1.64, -0.95], "correction_for_the_hole's_images_already_included_eV": 2.3}}], "agreement_of_the_functionals": {"shifts_whose_sign_they_agree_on": 8, "shifts_whose_sign_they_disagree_on": 0, "their_mean_span": "0.08 eV, or 13% of the shifts' mean size"}, "clean_face's_top_atoms'_binding_energies_in_r²SCAN_eV": ["O bonded to H and Si, 0.0 Å deep: 537.80", "O bonded to H and Si, 0.4 Å deep: 538.92", "Si bonded to 4 O, 1.7 Å deep: 108.88", "O bonded to 2 Si, 2.8 Å deep: 538.15"], "structure": {"about": "In Å, with z along the outward normal. The atoms with lines are numbered, and the rest of the species and the slab's nearest atoms follow.", "cell_ang": [[12.048, 0.0, 0.0], [-0.184, 12.041, 0.0], [0.0, 0.0, 24.0]], "atoms": ["Al1 0.00 0.00 0.00", "O2 1.72 0.62 -0.46", "C3 -1.13 1.57 0.20", "C4 2.49 1.41 0.53", "C5 2.42 2.89 0.26", "Si6 1.84 0.43 -2.17", "O7 0.29 -0.67 -1.67", "H -1.11 2.19 -0.71", "H -0.81 2.21 1.03", "H -2.18 1.31 0.38", "C 0.07 -1.41 1.35", "H -0.77 -2.10 1.23", "H 0.00 -1.02 2.37", "H 0.98 -2.01 1.29", "C 3.88 0.84 0.68", "H 2.72 3.42 1.17", "H 1.40 3.21 0.01", "H 3.09 3.20 -0.54", "H 1.93 1.20 1.45", "H 4.36 1.32 1.53", "H 3.84 -0.23 0.87", "H 4.48 1.03 -0.20", "O 0.83 1.32 -3.11", "Si -0.01 -2.16 -2.27", "O 3.16 1.44 -2.27", "O 2.52 -0.97 -2.83", "H -3.09 2.56 -2.26", "O -0.83 3.38 -2.98", "O 0.43 -2.08 -3.85", "O 5.47 2.65 -2.01", "O -0.02 5.07 -1.14", "O -1.54 -2.56 -2.01", "O 0.83 -3.34 -1.50", "H -3.46 0.39 -1.94", "O -2.73 -0.25 -1.99", "Si 4.28 2.25 -3.04", "H 1.78 -3.21 -1.42", "Si 2.02 -1.87 -4.12", "H 0.22 5.98 -0.94", "O -4.00 2.35 -2.00", "Si 0.24 2.57 -3.93", "Si -1.01 4.89 -2.41", "O 3.77 3.67 -3.67", "Si -2.96 -1.82 -2.29", "O -2.56 5.15 -1.99"]}, "run_times": ["the ground state of a slab in VASP, in PBEsol and then r²SCAN and then HSE06, with its answer to a field (121 atoms): 984 s on 16 vCPUs (AMD EPYC).", "a core hole of a slab in VASP, in PBEsol and then r²SCAN and then HSE06, 7 runs (121 atoms): 470 to 707 s each on 16 vCPUs (AMD EPYC)."]}